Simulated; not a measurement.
{"series": "Ni adatoms on Ti(0001), under strain", "what_changes": "the biaxial strain", "about": "These values are gathered from the members' own records, and the series may have further members that aren't given here. A pair of members is compared in the methods that have both. The methods disagree on it if two put it in opposite orders, each by more than any stated margin, and it's otherwise too close to tell if one is within that margin. Signs are counted likewise. A percentage is null where the mean size is within the margin. Agreement between methods doesn't show that they're right.", "quantities": [{"quantity": "barrier for hopping, in the easiest direction, in eV", "methods_and_checks": [{"for": ["3% of biaxial compression", "1.5% of biaxial compression", "1.5% of biaxial tension", "3% of biaxial tension"], "about": "Plane-wave PAW in the DFT code. Sites and paths were searched on a learned potential that was corrected to each member's first method, and were converged in every semilocal one, while any hybrid's values are single points. A barrier for hopping is the highest saddle on the lowest route that was found from the adatom's lowest site to a copy of it, less that site's energy. On flat faces, mostly of metals, r²SCAN+rVV10's barriers have a median error of 26% against 87 measurements, which misses our mark of 20%. No strained, capped, alloyed or partly covered metal was among them."}, {"for": ["no strain"], "about": "Plane-wave PAW in the DFT code. Sites and paths were searched on a learned potential that was corrected to each member's first method, and were converged in every semilocal one, while any hybrid's values are single points. A barrier for hopping is the highest saddle on the lowest route that was found from the adatom's lowest site to a copy of it, less that site's energy. On flat faces, mostly of metals, r²SCAN+rVV10's barriers have a median error of 26% against 87 measurements, which misses our mark of 20%."}], "members": [{"member": "3% of biaxial compression", "note": "Its own record lists a doubt.", "PBEsol": 0.186, "r²SCAN+rVV10": 0.112, "RPBE": 0.153}, {"member": "1.5% of biaxial compression", "note": "Its own record lists a doubt.", "PBEsol": 0.192, "r²SCAN+rVV10": 0.11, "RPBE": 0.158}, {"member": "no strain", "note": "Its own record lists a doubt.", "PBEsol": 0.189, "r²SCAN+rVV10": 0.118, "RPBE": 0.155}, {"member": "1.5% of biaxial tension", "note": "Its own record lists a doubt, and the adatom is only metastable on the surface. A rearranged structure has an adsorption energy of -5.72 eV in PBEsol.", "PBEsol": 0.185, "r²SCAN+rVV10": 0.121, "RPBE": 0.149}, {"member": "3% of biaxial tension", "note": "Its own record lists a doubt, and the adatom is only metastable on the surface. A rearranged structure has an adsorption energy of -5.76 eV in PBEsol.", "PBEsol": 0.199, "r²SCAN+rVV10": 0.131, "RPBE": 0.14}], "agreement": {"margin": 0.02, "all methods": {"on_each_member's_sign": {"agree": 5, "disagree": 0}, "on_each_pair's_order": {"agree": 0, "disagree": 0, "too_close_to_tell": 10}}, "r²SCAN+rVV10 against PBEsol": {"on_each_member's_sign": {"agree": 5, "disagree": 0}, "on_each_pair's_order": {"agree": 0, "disagree": 0, "too_close_to_tell": 10}, "mean_difference": -0.0718, "mean_absolute_difference_as_percent_of_the_mean_size": 37.7, "mean_absolute_difference_in_changes_between_members_as_percent_of_their_mean_size": null}, "RPBE against PBEsol": {"on_each_member's_sign": {"agree": 5, "disagree": 0}, "on_each_pair's_order": {"agree": 0, "disagree": 0, "too_close_to_tell": 10}, "mean_difference": -0.0392, "mean_absolute_difference_as_percent_of_the_mean_size": 20.6, "mean_absolute_difference_in_changes_between_members_as_percent_of_their_mean_size": null}}}, {"quantity": "adsorption energy, in eV", "methods_and_checks": ["Plane-wave PAW in the DFT code. Sites and paths were searched on a learned potential that was corrected to each member's first method, and were converged in every semilocal one, while any hybrid's values are single points. An adsorption energy is from the clean slab and the free atom, and is negative where the atom binds. Against 26 measured adsorption energies of metal atoms, nearly all on metals, r²SCAN+rVV10's median error is 26% (0.53 eV; always guessing the measured median gives 15%), and it binds too strongly in 21. That misses our mark of 10%."], "members": [{"member": "3% of biaxial compression", "note": "Its own record lists a doubt.", "PBEsol": -5.683, "r²SCAN+rVV10": -4.562, "RPBE": -4.431}, {"member": "1.5% of biaxial compression", "note": "Its own record lists a doubt.", "PBEsol": -5.637, "r²SCAN+rVV10": -4.507, "RPBE": -4.409}, {"member": "no strain", "note": "Its own record lists a doubt.", "PBEsol": -5.604, "r²SCAN+rVV10": -4.484, "RPBE": -4.387}, {"member": "1.5% of biaxial tension", "note": "Its own record lists a doubt, and the adatom is only metastable on the surface. A rearranged structure has an adsorption energy of -5.72 eV in PBEsol.", "PBEsol": -5.581, "r²SCAN+rVV10": -4.462, "RPBE": -4.358}, {"member": "3% of biaxial tension", "note": "Its own record lists a doubt, and the adatom is only metastable on the surface. A rearranged structure has an adsorption energy of -5.76 eV in PBEsol.", "PBEsol": -5.57, "r²SCAN+rVV10": -4.448, "RPBE": -4.337}], "agreement": {"margin": 0.02, "all methods": {"on_each_member's_sign": {"agree": 5, "disagree": 0}, "on_each_pair's_order": {"agree": 9, "disagree": 0, "too_close_to_tell": 1}}, "r²SCAN+rVV10 against PBEsol": {"on_each_member's_sign": {"agree": 5, "disagree": 0}, "on_each_pair's_order": {"agree": 9, "disagree": 0, "too_close_to_tell": 1}, "mean_difference": 1.12, "mean_absolute_difference_as_percent_of_the_mean_size": 20.0, "mean_absolute_difference_in_changes_between_members_as_percent_of_their_mean_size": 8.5}, "RPBE against PBEsol": {"on_each_member's_sign": {"agree": 5, "disagree": 0}, "on_each_pair's_order": {"agree": 9, "disagree": 0, "too_close_to_tell": 1}, "mean_difference": 1.23, "mean_absolute_difference_as_percent_of_the_mean_size": 21.9, "mean_absolute_difference_in_changes_between_members_as_percent_of_their_mean_size": 28.4}}}]}